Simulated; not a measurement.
{"formula": "BaCuSF", "space_group": "P4/nmm", "property": "relaxed structure and ground state", "method": {"name": "revPBE+D3", "program": "dft", "in_general": "The crystal is relaxed with density functional theory in a plane-wave PAW code, using revPBE+D3, with spin. That is revPBE, a GGA functional, with the D3(BJ) correction for dispersion forces. DFT starts from a learned potential's guess (PET-MAD or PET-OMat) where that lies near the starting structure, and from the starting structure too where the guess goes far. A few collinear magnetic orders are tried wherever a moment survives, and the relaxation keeps the starting symmetry unless such an order lowers it. All this is at 0 K, for perfectly ordered crystals, without zero-point energy, spin–orbit coupling or a Hubbard U."}, "values": {"volume_Å3_per_atom": 18.54, "density_g_per_cm3": 5.64, "formation_energy_eV_per_atom": -2.055, "band_gap_eV": 1.65, "least_direct_gap_eV": 1.65, "magnetic_order": "none"}, "structure": {"origin_choice": 2, "cell": {"a": 4.053, "c": 9.029}, "sites": [["Ba", "2c", 0.25, 0.25, 0.3181], ["Cu", "2a", 0.75, 0.25, 0], ["S", "2c", 0.25, 0.25, 0.8547], ["F", "2b", 0.75, 0.25, 0.5]], "relaxed_in": "revPBE+D3", "starting_structure": "a calculated one from the Materials Project", "before_relaxation": {"space_group": "P4/nmm", "origin_choice": 2, "cell": {"a": 4.13, "c": 9.106}, "sites": [["Ba", "2c", 0.25, 0.25, 0.3199], ["Cu", "2a", 0.75, 0.25, 0], ["S", "2c", 0.25, 0.25, 0.8565], ["F", "2b", 0.75, 0.25, 0.5]]}}, "notes_on_the_results": {"notes": ["Relaxed BaCuSF: space group P4/nmm, 8 atoms in the primitive cell, 18.54 Å³ per atom, 5.64 g/cm³", "Neighbours: Ba has 4 F at 2.61 Å and 4 S at 3.26 Å [BaF₄S₄ square antiprism]. Cu has 4 S at 2.41 Å and 4 Cu at 2.87 Å [CuS₄ tetrahedron, angles 107 to 114°]. S has 4 Cu at 2.41 Å and 4 Ba at 3.26 Å. F has 4 Ba at 2.61 Å. The shortest Ba–Cu distance is 3.51 Å.", "Formation energy: −2.055 eV per atom, from bcc Ba (space group Im-3m), fcc Cu (space group Fm-3m), orthorhombic S₈ (space group Fddd) and F₂ molecules.", "Magnetism: no moments survive from a start with parallel spins.", "Band gap (revPBE+D3): 1.65 eV, direct, at Γ."]}, "run_times": {"this_calculation": ["revPBE+D3 single point, 2 runs (8 atoms): 5 s (64 k-points, spin-polarised) and 6 s (256 k-points) on 4 vCPUs (AMD EPYC).", "revPBE+D3 relaxation (8 atoms, 64 k-points, 6 steps): 6 s on 4 vCPUs (AMD EPYC).", "revPBE+D3 single point with band energies, 2 runs (8 atoms, 64 k-points): 4 s (bands at 3 k-points) and 10 s (bands at 63 k-points) on 4 vCPUs (AMD EPYC).", "s-dftd3, D3 dispersion energies at several volumes (8 atoms): 1 s on 4 vCPUs (Intel Xeon).", "Together these used 2.1 vCPU-minutes."]}}